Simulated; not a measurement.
{"formula": "ZrIn3", "space_group": "I4/mmm", "property": "Seebeck coefficient against doping and temperature", "of": {"carriers": "holes"}, "method": {"name": "Boltzmann equation at a constant relaxation time, on HSE06's bands with spin–orbit coupling, as our own script fitted them to its levels and r²SCAN's", "program": "The DFT code and BoltzTraP2 26.3.1", "known_error": "In our tests on five undoped semimetals at 300 K, it had the wrong sign in two, and missed the measured coefficients by 8 to 79 μV/K, while it gave another, Fe₂VAl, a false gap of about 1 eV. In later tests with the DFT code on ScAs and WSi₂, whose bands overlap by over 1 eV, it had the right signs, and missed their small coefficients by up to 7 μV/K. Our only test on a doped crystal whose bands overlap by over 0.1 eV in r²SCAN was Cu₃SbSe₄, which is really a semiconductor, and there it missed measured coefficients by up to 370 μV/K."}, "notes": ["Each mass is that of one parabolic band with as many holes and the same conductivity or Seebeck coefficient. Those are of the holes alone, and count the undoped crystal's own among them. The Seebeck mass is null where no such band was found.", "The values without an axis are for grains of all orientations side by side.", "While one sign of carrier conducts, the coefficient depends on how the relaxation time changes with energy, and not on its length. The second set of values has scattering in proportion to the density of states, which in doped crystals missed measurements by more, nearly always falling short, and sometimes had the wrong sign. Among undoped semimetals it had the measured sign in CoSi, NbP, NbAs, TaAs and ScAs, but on r²SCAN's bands not in Fe₂VAl.", "Doping only moves the Fermi level in the static crystal's bands, which is crude at 10²¹ per cm³. Phonon drag and polarons are left out, and whether the crystal can be so doped or so heated isn't calculated."], "caution": "Some of these results are doubtful; see the notes after them.", "values": {"seebeck_coefficient_microvolt_per_K": null}, "structure": {"cell": {"a": 4.321, "c": 19.09}, "sites": [["Zr", "4e", 0, 0, 0.1191], ["In", "4c", 0, 0.5, 0], ["In", "4d", 0, 0.5, 0.25], ["In", "4e", 0, 0, 0.3764]], "relaxed_in": "r²SCAN", "starting_structure": "a calculated one from the Materials Project"}, "ground_state": {"method": "r²SCAN", "program": "dft", "energy_above_hull_meV_per_atom": 0, "magnetic_order": "none"}, "notes_on_the_results": {"notes": ["The interpolation misses further points by about 19 meV, which is more than our check allows. So the figures are only a guide, and aren't counted as this crystal's values.", "The bands are r²SCAN's, corrected by a fit to HSE06's own levels at 38 k-points. Near the edges the fit misses a point that is left out of it by about 7 meV, on average.", "The bands have an overlap of 2.39 eV, against an overlap of 2.11 eV in r²SCAN with spin–orbit coupling. A narrow gap or an overlap can change much with the method, and these results with it.", "Within 0.3 eV of their top, the valence bands have maxima at Γ (one valley).", "BoltzTraP2 interpolated the bands from 707 k-points that symmetry leaves distinct, and misses further points in and around the overlap by about 19 meV.", "If the real crystal has a gap, even HSE06 may leave it too narrow or closed, since the structure was relaxed without one, which can move the bonds that set it.", "The undoped crystal's own electrons and holes change the coefficient by 10 μV/K or more up to 10²¹ per cm³ at 300 K, up to 10²¹ at 600 K and up to 10²¹ at 900 K, and the second set's often at heavier doping and lower temperature too. Those values hang on the overlap, and on giving electrons and holes the same relaxation time.", "The undoped values hang on the overlap, and the coefficient above all on the assumption that electrons and holes have the same relaxation time.", "The highest power factor is sought among the dopings of 10¹⁷ to 10²¹ per cm³ that give the coefficient the carriers' own sign, and leave the Fermi level within 0.5 eV of the overlap. At 300, 600 and 900 K it is still rising at one of those limits. At 300, 600 and 900 K its coefficient is under 100 μV/K in size, so the carriers' own conduction of heat would leave a poor thermoelectric."]}, "run_times": {"this_property": ["r²SCAN+SOC single point with band energies, 10 runs (8 atoms, 400 k-points): from 10 s (bands at 6 k-points) to 30 s (bands at 132 k-points) on 16 vCPUs (AMD EPYC), summing to 3.6 min.", "Gaussian-process model of a hybrid's correction to the bands, 3 runs: 1 s each on 4 vCPUs (AMD EPYC), summing to 3 s.", "HSE06+SOC single point with band energies, 2 runs (8 atoms, 25 k-points, light settings): 52 s (bands at 18 k-points) and 52 s (bands at 14 k-points) on 16 vCPUs (AMD EPYC).", "BoltzTraP2, band interpolation and Boltzmann transport (8 atoms, 17 bands, 707 irreducible k-points): 27 s on 4 vCPUs (AMD EPYC).", "BoltzTraP2, band interpolation and search for valleys (8 atoms, 17 bands, 707 irreducible k-points): 13 s on 4 vCPUs (AMD EPYC).", "Together these used 89 vCPU-minutes."]}}